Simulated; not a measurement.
{"formula": "C7H13FeNO9", "space_group": "P-1", "property": "band gap and magnetic moments under pressure", "method": {"name": "r²SCAN+U+rVV10 (U = 2.5 eV on Fe), from cells of slightly less and more volume with the shape and atoms relaxed, at 0 K", "program": "dft", "known_error": "In our tests of r²SCAN on nine mostly stiff crystals without moments, the gap's dE/d ln V was on average 1.0 eV from the measured one and its dE/dP 7 meV per GPa, though a soft crystal's error per GPa can be many times that, and those tests say nothing of a magnet's slopes."}, "notes": ["Its molecules, chains or layers are only weakly bound to one another, so the modulus, and any slope per GPa, is rough.", "The remaining notes are on the crystal's structure and ground state.", "In our tests on oxides, the gap in r²SCAN with a U missed measured ones by 0.5 eV on average, and was about as often too wide as too narrow.", "r²SCAN+U+rVV10 can choose the wrong magnetic order, or give one to a crystal that really has none."], "caution": "Some of these results are doubtful; see the notes after them.", "structure": {"cell": {"a": 6.989, "b": 9.016, "c": 8.962, "alpha": 89.27, "beta": 99.72, "gamma": 107.84}, "sites": [["N", "2i", 0.1031, 0.2483, 0.9666], ["H", "2i", 0.01, 0.5459, 0.3334], ["H", "2i", -0.0702, 0.1417, 0.302], ["H", "2i", 0.0677, 0.772, 0.5518], ["H", "2i", 0.2276, 0.672, 0.8381], ["H", "2i", 0.202, 0.1466, 0.4963], ["H", "2i", 0.3548, 0.566, 0.4464], ["H", "2i", 0.3479, 0.049, 0.8759], ["H", "2i", 0.2854, 0.336, 0.1722], ["H", "2i", 0.304, 0.8889, 0.9539], ["H", "2i", 0.3845, 0.4927, 0.6058], ["H", "2i", 0.4224, 0.7387, 0.6338], ["H", "2i", 0.3807, 0.2141, 0.6349], ["H", "2i", 0.4024, 0.1233, 0.265], ["Fe", "1a", 0, 0, 0], ["Fe", "1f", 0.5, 0, 0.5], ["C", "2i", 0.0186, 0.2817, 0.8287], ["C", "2i", 0.0599, 0.4322, 0.7784], ["C", "2i", 0.1337, 0.8539, 0.2635], ["C", "2i", 0.1912, 0.5534, 0.875], ["C", "2i", 0.2255, 0.3654, 0.0599], ["C", "2i", 0.273, 0.5209, 0.0196], ["C", "2i", 0.4048, 0.6503, 0.1311], ["O", "2i", 0.021, 0.2175, 0.3794], ["O", "2i", 0.1582, -0.0115, 0.2099], ["O", "2i", 0.2366, 0.9573, 0.8954], ["O", "2i", 0.2326, 0.8281, 0.3853], ["O", "2i", 0.3052, 0.1192, 0.5712], ["O", "2i", 0.3264, 0.5657, 0.5487], ["O", "2i", 0.433, 0.7878, 0.0892], ["O", "2i", 0.4579, 0.8462, 0.6787], ["O", "2i", 0.4772, 0.6137, 0.2602]], "relaxed_in": "r²SCAN+U+rVV10 (U = 2.5 eV on Fe)", "starting_structure": "a measured one from the Crystallography Open Database"}, "values": {"gap_slope_with_pressure_meV_per_GPa": -50.3, "gap_slope_with_log_volume_eV": 1.1, "least_direct_gap_slope_with_log_volume_eV": 0.71, "log_moment_slope_with_log_volume": -0.04, "hydrostatic_bulk_modulus_GPa": 21.9}, "ground_state": {"method": "r²SCAN+U+rVV10", "program": "dft", "energy_above_hull_meV_per_atom": 100, "band_gap_eV": 1.34, "magnetic_order": "ferrimagnetic", "kind_of_order_is_decided_in_this_method": false}, "notes_on_the_results": {"notes": ["With 2% less and more volume (steps of 0.02 in ln V), and the shape and atoms relaxed, in the same magnetic order, the pressure changes by +0.47 and −0.41 GPa, which is a bulk modulus of 21.9 GPa. Each 1% of volume changes a by 0.59%, b by 0.24% and c by 0.36%, and the angles too.", "The r²SCAN+U+rVV10 gap changes by −22 meV when squeezed and by +22 meV when stretched, so dE/d ln V is 1.10 eV and dE/dP is −50.3 meV per GPa.", "The least direct gap changes by −15 meV when squeezed and by +14 meV when stretched, so its dE/d ln V is 0.71 eV and its dE/dP is −32.7 meV per GPa.", "The integral of the spin density's size, which is 0.13 μB per atom, changes by +0.09% when squeezed and by −0.09% when stretched, so d ln m/d ln V is −0.04.", "A slope of under 1 eV in the volume is within the method's error, so even its sign is unsure.", "The remaining notes are on the crystal's structure and ground state.", "Its volume ends 7% smaller and its cell's c ends 8% shorter than in the measured structure from which it began. The calculation leaves out thermal and zero-point expansion.", "The magnetic order is undecided, since the lowest states are too close to rank with confidence. Its opposed Fe moments are equal, as in an antiferromagnet, and it counts as ferrimagnetic only because no symmetry relates their sites."]}, "run_times": {"this_property": ["r²SCAN+U+rVV10 relaxation in a fixed cell, 11 runs (62 atoms, 90 k-points, spin-polarised): from 2.4 min (3 steps) to 7.5 min (8 steps) on 16 vCPUs (AMD EPYC), summing to 51 min.", "r²SCAN+U+rVV10 single point with band energies, 3 runs (62 atoms, 90 k-points, spin-polarised): from 93 s (bands at 81 k-points) to 1.8 min (bands at 66 k-points) on 16 vCPUs (AMD EPYC), summing to 4.9 min.", "Together these used 15 vCPU-hours."]}}